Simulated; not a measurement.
{"formula": "MgPdPt2O6", "space_group": "Cmmm", "property": "electronic permittivity and Born charges", "method": {"name": "HSE06 perturbation theory, with the ions held, on the structure from r²SCAN", "program": "dft", "known_error": "In our tests of HSE06 on 19 crystals without moments, the electronic permittivity was typically 2% from the measured one, and at worst 35% too low."}, "notes": ["The indices and the reflectance, at normal incidence, hold well below the gap and above the vibrations, and the polarisability is by Clausius and Mossotti's relation. A single permittivity is a mean over directions, and the single index and the reflectance follow from the mean electronic permittivity. The principal indices are listed lowest first, and the birefringence is their spread.", "Tensors have x along a and y in the plane of a and b, and a Born tensor is that of the atom at its site's listed position, with a row for each direction of the field. An element's sites are numbered in the structure's order.", "The structure's stability wasn't tested in HSE06.", "The values leave out spin–orbit coupling."], "caution": "Some of these results are doubtful; see the notes after them.", "structure": {"cell": {"a": 7.079, "b": 9.92, "c": 3.17}, "sites": [["Mg", "2a", 0, 0, 0], ["Pd", "2b", 0.5, 0, 0], ["Pt", "4f", 0.25, 0.25, 0.5], ["O", "4j", 0, 0.1482, 0.5], ["O", "8p", 0.2125, 0.3723, 0]], "relaxed_in": "r²SCAN", "starting_structure": "a calculated one from the Open Quantum Materials Database"}, "values": {"electronic_permittivity": 6.83, "refractive_index": 2.61, "principal_refractive_indices": [2.482, 2.625, 2.728], "birefringence": 0.246, "reflectance_below_the_gap": 0.199, "electronic_polarisability_Å3_per_formula_unit": 17.5, "electronic_permittivity_tensor": [[6.89, 0, 0], [0, 6.16, 0], [0, 0, 7.44]], "born_charges_e": [{"site": "Mg", "mean": 2.25, "tensor": [[1.89, 0, 0], [0, 2.93, 0], [0, 0, 1.92]]}, {"site": "Pd", "mean": 1.37, "tensor": [[2.47, 0, 0], [0, 2.29, 0], [0, 0, -0.66]]}, {"site": "Pt", "mean": 3.09, "tensor": [[2.51, 1.48, 0], [0.85, 1.65, 0], [0, 0, 5.1]]}, {"site": "O1", "mean": -1.7, "tensor": [[-3.03, 0, 0], [0, -1.23, 0], [0, 0, -0.83]]}, {"site": "O2", "mean": -1.6, "tensor": [[-0.83, 0.66, 0], [0.68, -1.52, 0], [0, 0, -2.45]]}]}, "ground_state": {"method": "r²SCAN", "program": "dft", "energy_above_hull_meV_per_atom": 0, "magnetic_order": "none"}, "notes_on_the_results": {"notes": ["Where the gap without exact exchange is narrow or closed, as it is here, HSE06's electronic permittivity can be far off.", "The remaining notes are on the crystal's structure and ground state.", "In our tests on compounds of Rh, Ir, Pd, Pt or Au with oxygen or a halogen, so narrow a gap in r²SCAN was typically 45 to 65% narrower than HSE06's, which may itself be too wide."]}, "run_times": {"this_property": ["HSE06 single point (10 atoms, 72 k-points): 6 s on 16 vCPUs (AMD EPYC).", "HSE06 DFPT permittivity and Born charges with their ground state (10 atoms, 72 k-points, further k-points of its own for the field's response): 70 s on 16 vCPUs (AMD EPYC).", "Together these used 20 vCPU-minutes."]}}